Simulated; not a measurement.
{"formula": "Sc3HfAu4", "space_group": "R-3m", "property": "Mössbauer parameters", "of": {"nucleus": "197Au"}, "method": {"name": "r²SCAN", "program": "dft", "known_error": "Those of linear gold(I) were 11 to 38% too small, and those of square-planar gold(III) up to 1.9 mm/s off, most of all where the measured one is near zero."}, "notes": ["Spin–orbit coupling is left out, which can move the gradients at and beside Hf and Au. In our tests it moved some heavy elements' by next to nothing, and Bi's in Bi₂Se₃ by over half.", "The line was fitted to shifts from −1.47 to +2.45 mm/s, so one outside that range may be further off."], "structure": {"cell": {"a": 4.791, "c": 23.47}, "sites": [["Sc", "3a", 0, 0, 0], ["Sc", "6c", 0, 0, 0.2526], ["Hf", "3b", 0, 0, 0.5], ["Au", "6c", 0, 0, 0.1287], ["Au", "6c", 0, 0, 0.3775]], "relaxed_in": "r²SCAN", "starting_structure": "a calculated one from the Alexandria database"}, "values": {"sites": {"Au1": {"isomer_shift_mm_per_s": null, "quadrupole_splitting_mm_per_s": 0.13, "Vzz_1e21_V_per_m2": 1.24, "asymmetry": 0, "Vzz_axis": "along c (towards a neighbouring Sc)"}, "Au2": {"isomer_shift_mm_per_s": null, "quadrupole_splitting_mm_per_s": -0.16, "Vzz_1e21_V_per_m2": -1.47, "asymmetry": 0, "Vzz_axis": "along c (along its bonds to Hf and Sc)"}}}, "ground_state": {"method": "r²SCAN", "program": "dft", "energy_above_hull_meV_per_atom": 46, "magnetic_order": "none"}, "notes_on_the_results": {"notes": ["The parameters are for atoms at rest. Velocities are for the γ ray of 77.3 keV. The splitting has the sign of eQVzz, for the ground level's tabulated quadrupole moment Q of +547 mb (Stone, IAEA, INDC(NDS)-0833, 2021). A site's number counts its element's sites in the structure's order.", "At Au1 the isomer shift comes out as +5.29 mm/s.", "At Au2 the isomer shift comes out as +5.97 mm/s.", "By Löwdin's projections in the DFT code, Au1's d orbitals hold 9.56 electrons, and dxy + dx²−y² − (dxz + dyz)/2 − dz² is −0.02, with z along the axis of Vzz; Au2's d orbitals hold 9.57 electrons, and dxy + dx²−y² − (dxz + dyz)/2 − dz² is +0.02, with z along the axis of Vzz. These counts move charge from anions to cations, so they compare only between sites with like neighbours, and to about 0.03 electron. A positive imbalance makes Vzz more positive, but uneven p orbitals, which aren't counted, often outweigh it.", "The isomer shift is against a source in Pt, from the density at the nucleus by a straight line that is fitted to the measured shifts of 12 sites. It misses those by nearly a fifth of their range, so the shift isn't given as a value."]}, "run_times": {"this_property": ["r²SCAN single point with electric field gradients (8 atoms, 2,916 k-points): 2.5 min on 4 vCPUs (Intel Xeon).", "r²SCAN single point with electric field gradients on a coarser k-mesh as a check (8 atoms, 1,323 k-points): 91 s on 4 vCPUs (Intel Xeon).", "r²SCAN single point (8 atoms, 784 k-points): 31 s on 4 vCPUs (AMD EPYC).", "Together these used 18 vCPU-minutes."]}}